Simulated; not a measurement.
{"formula": "Cs2AgInCl6", "space_group": "Fm-3m", "property": "relaxed structure and ground state", "method": {"name": "PBE", "program": "VASP 6.6.1", "in_general": "The crystal is relaxed with density functional theory in VASP, a plane-wave PAW code, using PBE, a GGA functional, with spin. DFT starts from a learned potential's guess (PET-MAD or PET-OMat) where that lies near the starting structure, and from the starting structure too where the guess goes far. A few collinear magnetic orders are tried wherever a moment survives, and the relaxation keeps the starting symmetry unless such an order lowers it. All this is at 0 K, for perfectly ordered crystals, without zero-point energy, spin–orbit coupling, a Hubbard U or long-range dispersion forces. VASP gives the energies, forces and stresses, and our own optimiser moves the atoms and the cell, with the stress corrected for the finite cutoff."}, "values": {"volume_Å3_per_atom": 30.23, "density_g_per_cm3": 3.85, "formation_energy_eV_per_atom": -1.419, "band_gap_eV": 1.04, "least_direct_gap_eV": 1.04, "magnetic_order": "none"}, "structure": {"cell": {"a": 10.654}, "sites": [["Cs", "8c", 0.25, 0.25, 0.25], ["Ag", "4a", 0, 0, 0], ["In", "4b", 0.5, 0.5, 0.5], ["Cl", "24e", 0.2591, 0, 0]], "relaxed_in": "PBE", "starting_structure": "a measured one from the Crystallography Open Database", "before_relaxation": {"space_group": "Fm-3m", "cell": {"a": 10.469}, "sites": [["Cs", "8c", 0.25, 0.25, 0.25], ["Ag", "4a", 0, 0, 0], ["In", "4b", 0.5, 0.5, 0.5], ["Cl", "24e", 0.2602, 0, 0]]}}, "measured": ["Measured at 213 K: a = 10.469 Å (Tran et al., Materials Horizons, 2017; COD 1546186). The relaxed volume is 5.4% larger. In the measured cell, the relaxed fractional coordinates put every atom within 0.02 Å of its measured place."], "notes_on_the_results": {"notes": ["Relaxed Cs₂AgInCl₆: space group Fm-3m, 10 atoms in the primitive cell, 30.23 Å³ per atom, 3.85 g/cm³", "Neighbours: Cs has 12 Cl at 3.77 Å [CsCl₁₂ cuboctahedron]. Ag has 6 Cl at 2.76 Å [AgCl₆ octahedron]. In has 6 Cl at 2.57 Å [InCl₆ octahedron]. Cl has 1 In at 2.57 Å, 1 Ag at 2.76 Å (In–Cl–Ag 180°) and 4 Cs at 3.77 Å.", "Formation energy: −1.419 eV per atom, from bcc Cs (space group Im-3m), fcc Ag (space group Fm-3m), tetragonal In (space group I4/mmm) and Cl₂ molecules.", "Magnetism: no moments survive from a start with parallel spins.", "Band gap (PBE): 1.04 eV, direct, at Γ."]}, "run_times": {"this_calculation": ["VASP, PBE single point, 2 runs (10 atoms): 26 s (16 k-points, spin-polarised, light settings) and 28 s (4×4×4 k-mesh) on 16 vCPUs (AMD EPYC).", "The learned potential PET-OMat, finite-difference Hessian to precondition DFT's relaxation (10 atoms): 12 s on 4 vCPUs (Intel Xeon).", "VASP, PBE relaxation (10 atoms, 16 k-points, 3 steps): 49 s on 16 vCPUs (AMD EPYC).", "VASP, PBE single point with band energies (10 atoms, 3×3×3 k-mesh, bands at 22 k-points): 52 s on 16 vCPUs (AMD EPYC).", "Together these used 42 vCPU-minutes."]}}